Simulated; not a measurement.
{"formula": "Mg4ZrN4", "space_group": "P-1", "property": "point defect", "of": {"defect": "interstitial Zr"}, "method": {"name": "r²SCAN supercell at one k-point, searched from several starting structures in PBEsol, relaxed in VASP, given its energies by single points in our DFT code, corrected for its size, and set against HSE06's band edges", "program": "VASP 6.6.1 for the supercells' structures, with our DFT code for their energies, our DFT code for the band edges and the permittivity, and pydefect 0.10.1 for the correction", "known_error": "This sort of defect wasn't checked systematically, but donors' levels deeper than 0.1 eV were 0.4 eV from measured ones on average, and anion vacancies' 0.6 eV; formation energies were 0.5 eV off for Schottky and Frenkel pairs, nearly all in halides, and a like calculation of neutral oxygen vacancies was 0.8 eV off. All those tests but the oxygen vacancies' had VASP's energies for the supercells, and not our DFT code's. The cells weren't relaxed again in our DFT code, which would usually change the energies only slightly."}, "notes": ["Charges from +4 to 0 were calculated, in a supercell of 72 atoms whose images lie 10.4 Å apart. There, at one mean-value k-point, away from Γ, VASP relaxed 32 defect structures with PBEsol, and then, with r²SCAN, the best at each charge that the defect held. A relaxation stops, often at its first step in the second functional, once it is predicted to gain under 4 meV more in the first or 8 meV in the second, and that gain is counted. One that runs out of steps may have up to 50 meV left. The size correction (after Kumagai and Oba) uses a static permittivity of 12.3 to 16.7 by axis.", "Aligned by the mean electrostatic potential, HSE06's valence-band top lies 0.59 eV below r²SCAN's, and its conduction-band bottom 0.04 eV below r²SCAN's, whose gap is 1.85 eV with the supercell's settings. Unless it is said below, a deep level stays put while those edges move, so its depth changes by that edge's shift.", "The remaining notes are on the crystal's structure and ground state.", "The gap in r²SCAN is typically 20 to 30% too narrow, by our tests."], "caution": "Some of these results are doubtful; see the notes after them.", "values": {"host_band_gap_eV": 2.41, "stable_charges": [4, 3, 2, 1, 0], "further_charges_may_be_stable": true, "transition_levels": [{"charges": "+4/+3", "above_valence_band_eV": 1.58, "below_conduction_band_eV": 0.83}, {"charges": "+3/+2", "above_valence_band_eV": 1.65, "below_conduction_band_eV": 0.76}, {"charges": "+2/+1", "above_valence_band_eV": 2.31, "below_conduction_band_eV": 0.1, "kind": "shallow donor"}, {"charges": "+1/0", "above_valence_band_eV": 2.38, "below_conduction_band_eV": 0.03, "kind": "shallow donor"}], "formation_energy_with_fermi_level_at_valence_band_top_eV": {"+4": -3.1, "+3": -1.52, "+2": 0.13, "+1": 2.44, "0": 4.82}, "formation_energy_with_fermi_level_in_mid_gap_eV": 1.71, "growth_for_these_energies": {"favours_the_defect": "most", "chemical_potentials_from_elements_at_0_K_eV": {"Zr": -1.83}, "in_equilibrium_with": ["the phases into which the crystal would decompose, in its place", "elemental Mg", "solid Mg₃N₂ from the Materials Project", "solid MgZrN₂ from the Materials Project"]}, "opposite_growth": {"chemical_potentials_from_elements_at_0_K_eV": {"Zr": -3.53}, "in_equilibrium_with": ["the phases into which the crystal would decompose, in its place", "N₂ gas at 1000 K and 1 bar", "solid Mg₃N₂ from the Materials Project", "solid MgZrN₂ from the Materials Project"], "adds_to_formation_energy_eV": 1.7}, "unpaired_electrons": {"+4": 0, "+3": 1, "+2": 0}}, "structure": {"cell": {"a": 5.596, "b": 5.639, "c": 8.385, "alpha": 70.53, "beta": 81.18, "gamma": 67.37}, "sites": [["Mg", "2i", 0.2175, 0.3341, 0.2824], ["Mg", "2i", 0.2402, 0.5535, 0.9287], ["Mg", "2i", 0.2445, 0.9963, 0.0808], ["Mg", "2i", 0.2572, 0.7359, 0.5003], ["Zr", "2i", 0.2306, 0.1092, 0.7172], ["N", "2i", 0.0056, 0.0846, 0.3043], ["N", "2i", 0.0219, 0.3168, 0.8826], ["N", "2i", 0.3465, 0.3388, 0.4947], ["N", "2i", 0.4952, 0.8009, 0.8993]], "relaxed_in": "r²SCAN", "starting_structure": "a calculated one from the Materials Project"}, "ground_state": {"method": "r²SCAN", "program": "our DFT code", "energy_above_hull_meV_per_atom": 115, "magnetic_order": "none"}, "notes_on_the_results": {"notes": ["The formation energies and levels are from single points in our DFT code with r²SCAN, at the same k-point, on the structures that VASP relaxed: the perfect cell's and the defect's at charges of +4, +3 and +2. The elements' energies are our DFT code's too, as the chemical potentials are. The structures, the spins, the orbitals that decide which states count, the band masses and the relaxation that follows a capture are VASP's. So are r²SCAN's own gap and band edges above.", "The level (+2/+1) is shallow: no deeper state of its electron was found by a search that began in PBEsol, and a hydrogen-like model with a calculated band mass of 0.38 free-electron masses binds it by roughly 0.1 eV. The level (+1/0) is shallow: no deeper state of its electron was found by a search that began in PBEsol, and a hydrogen-like model with a calculated band mass of 0.38 free-electron masses binds it by roughly 0.026 eV.", "At a charge of +4, it has 4 N at 2.03 to 2.27 Å, and one Mg atom has moved 2.9 Å away from it. At a charge of +3, with one unpaired electron and 31% of the atoms' spin on one Zr, it has 4 N at 2.04 to 2.24 Å, and one Mg atom has moved 3.2 Å away from it. At a charge of +2, it has 4 N at 2.02 to 2.37 Å, and one Mg atom has moved 3.1 Å away from it.", "These energies put the crystal 115 meV per atom above its competing phases of other formulas, so it is taken as level with them, which narrows the chemical potentials' range or fixes them. From its element at 0 K, whatever else that would form, it costs 1.83 eV less.", "At a charge of +3 the defect can capture a hole from the valence-band top, which frees 1.58 eV. Its luminescence isn't settled, since the runs of the two charges have the added atom or a neighbour in quite different places, which may be other forms, or only other sites of the same kind, so these numbers are only for information. The atoms then move, and give 1.04 eV to phonons, so the emission peaks at 0.54 eV. Of that relaxation, 0.23 eV is the correction for the cell's size, mostly for the ions' polarisation beyond it. The motion and its forces are only those within the cell. By the forces that set off that motion, the phonons' mean energy is 38 meV. That makes the band 0.47 eV wide at half its height in the cold, and 0.59 eV at 300 K. The classical barrier to capture and the Huang–Rhys factor are too sensitive to the small forces that were left on the initial structure to be given. Any error in HSE06's gap passes into these energies. The atoms' path between the two charges isn't known, so the phonons' energy, the Huang–Rhys factor and the barrier can't be trusted. This isn't the light of a transition within Zr's own d or f shells, which wasn't calculated. By these energies so much of what the capture frees goes to phonons that it would hardly give light, so its peak and width are only for information. The hole is taken from its band's edge, though by this method it first traps itself in this crystal, by 0.36 eV, which would lower the zero-phonon line by as much. In our tests in GaN, this method's emission peaks were 0.15 to 0.9 eV too low.", "Where Zr has a partly filled d or f shell, its levels are less sure, since r²SCAN misplaces such a shell. No run was made at a negative charge, since the search stops where PBEsol shows no level of the defect's own for more electrons, so such a state isn't ruled out. No search was made for a distortion that traps its electron on the host's atoms, and one so light is taken to stay free. At charges of +4 and +2, twelve of the structures began with this Zr exchanged with a nearby Mg, or in a further void, between cations. Low-lying results were relaxed at neighbouring charges too. At least one of those runs didn't settle, or rearranged the whole cell, and is left out. The promising ones were relaxed with r²SCAN too, and were to count only where they lay over 0.05 eV below the best other structure. In VASP's runs with r²SCAN, those led to a lower structure than the rest of the search did, by 1.49 eV at +4, 1.47 eV at +3 and 1.77 eV at +2. At +4, +3 and +2 this Zr has taken the place of one Mg, and lies 0.11 to 0.18 Å from that site. So the defect is there really Zr on Mg's site, with an interstitial Mg 2.99 to 3.07 Å away. At +4 that Mg has 5 N at 2.12 to 2.32 Å and 2 Mg at 2.32 to 2.45 Å. No barrier between the forms was calculated, so a higher one may persist, with other levels. With a shallow or a trapped carrier, the defect keeps the form that it has at the charge which binds that carrier. Once this Zr has the site of one Mg, and that atom lies about 3.2 Å away or more, the two are taken as separate defects, and aren't counted here. Those may together cost less.", "Where this defect's charge is +4, +3 or +2, an atom has left its site, or a carrier lies some way off, so the defect has no clear centre. The size correction's point charge is then put at whichever of several places, among the defect's parts, makes the correction largest. One point charge describes so extended a defect only roughly, so those energies and their levels are less sure.", "N₂ is taken as no richer than at 1000 K and 1 bar, and all else is at 0 K. With the Fermi level less than 0.78 eV above the valence-band top its energy is below zero, so it would form until it had pushed the Fermi level back. No growth is in equilibrium with so unstable a crystal. Its own atoms' chemical potentials are on average 0.12 eV higher than those that are used, and one element's may be many times that, which would shift the formation energies, but not the levels.", "The size correction reaches 3.4 eV, so the energy at a charge of +4 and +3 is less sure. The charge +3 is stable by only 0.03 eV, which is within this method's error, so it may not be stable at all. Each charge's spin was chosen at a k-point that splits degenerate levels, and in PBEsol unless another came close there, so a higher one may be the true one. Only its likeliest places were calculated, so a lower one may have been missed. Only the nearest neighbours are listed, so longer bonds may be left out. HSE06 often makes so wide a gap too narrow, by a few tenths of an eV or, in the widest, by over 2 eV, so levels may lie further from one edge or both than is given, and one just inside the true gap may be missed. The edges' error also passes into the formation energies of charged states, and of those with a shallow or localised carrier."]}, "run_times": {"this_property": ["Our DFT code, r²SCAN single point, 5 runs: from 8 s (18 atoms, 48 k-points) to 40 s (73 atoms, 1 k-point, spin-polarised, charged cell) on 4 vCPUs, summing to 1.8 min.", "Our DFT code, HSE06 single point with band energies (18 atoms, 48 k-points, bands at 2 k-points): 1.9 min on 16 vCPUs (AMD EPYC).", "Our DFT code, r²SCAN single point with band energies (18 atoms, 90 k-points, bands at 4 k-points): 8 s on 16 vCPUs (AMD EPYC).", "Our DFT code, r²SCAN DFPT Γ-point phonons, permittivity and Born charges with their ground state (18 atoms, 75 k-points, further k-points of its own for the field's response): 71 s on 16 vCPUs (AMD EPYC).", "pydefect, finite-size charge corrections, 41 runs: 2 to 4 s each on 4 vCPUs, summing to 2.0 min.", "Its runs, timed or not, include those on the perfect crystal, and any on an element, but not those behind its hull of competing phases."]}}